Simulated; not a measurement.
{"material": "amorphous SiO₂/largely crystalline HfO₂ with an oxide layer of 75% Ca and 25% W", "family": "dipole layers between amorphous silica and largely crystalline hafnia", "design": {"dopant": "W", "codopant": "Ca", "share": 75}, "added_cations_1e14_per_cm2": {"Ca": 5.44, "W": 1.81}, "method": "Learned potentials made this structure. NEP89 quenched the two films, and PET-MAD relaxed them, and then, with every mass set to 25 u, melted the middle of the stack at 5000 K, held it at 3200 K for 4.5 ps, cooled it to 1400 K in 9 ps and then to 100 K, and relaxed it. r²SCAN at 500 eV (PAW, Γ point, dipole correction) then relaxed it for up to 12 steps, towards 0.12 eV/Å. Atoms tagged 0 stayed where the potentials put them, and those tagged 2 moved as one body. The undoped stacks' and crystalline oxides' values were calculated beforehand in the DFT code, with the same PAW files. A threshold shift is the vacuum step of a blank, which is the same stack with a layer of HfO₂, less this stack's.", "check_against_measurements": "This method missed its check: for six elements, differences between mean shifts were 0.32 V off, where 0.25 was allowed and predicting no change gives 0.44. That supports a large change's direction, and not its size. The other quantities are unchecked. No measured shift was compared for Ca. No measured shift was compared for W.", "limits": "There is no silicon channel, gate metal or fixed charge, and the layer was put at the interface by hand. The potentials have no explicit long-range electrostatics. PET-MAD's energies favour large dipoles more than r²SCAN's do, so it probably exaggerates differences between layers. The slab's free faces can set its gap. The melt's height is fixed by an assumed volume for each oxide, which the added thickness mostly repeats.", "note": "This is one small glass. Its step scatters from glass to glass by 0.6 to 1.2 V, depending on the layer, so only the mean of many is a prediction. A state's shares are as the DFT code divides it among the atoms, and another division would give other shares.", "zero_of_the_shifts": "The blank only adds HfO₂ to HfO₂, which should shift nothing, yet its vacuum step lies 0.26 ± 0.05 V from that of the stack with no layer, for an unknown cause. So the zero of these shifts is unsure by about that much, and those from the blank were mostly more negative than the measured ones.", "threshold_shift_of_all_cells_V": {"mean": -0.67, "standard_error": 0.084, "cells": 128, "mean_from_the_stack_with_no_layer": -0.406}, "r2SCAN": {"vacuum_step_hafnia_less_silica_eV": -2.529, "slab_gap_eV": 1.93, "highest_filled_state_shares": {"O": 0.94, "Si": 0.03, "Hf": 0.0, "Ca": 0.03, "W": 0.0}, "lowest_empty_state_shares": {"O": 0.4, "Si": 0.01, "Hf": 0.05, "Ca": 0.01, "W": 0.53}, "threshold_shift_V": 0.623, "largest_force_left_eV_per_angstrom": 0.084, "dopants": {"Ca": {"effective_coordination_number": 5.02, "oxygen_bond_angstrom": 2.372, "share_of_its_oxygens_on_Si": 0.48, "share_of_its_oxygens_on_Hf": 0.61}, "W": {"effective_coordination_number": 4.52, "oxygen_bond_angstrom": 1.828, "share_of_its_oxygens_on_Si": 0.2, "share_of_its_oxygens_on_Hf": 0.6}}, "Si_O_Si_bridges": 42, "oxygens_on_one_Si": 13, "O_O_bonds": 0}, "structure_from_the_learned_potentials": {"cell_angstrom": [10.5, 10.5, 29.0], "elements": "O O O O O Si O Si O O O O Si O Si O Si O Si O O O O Si O Si Si Si O Si O O O Si O Si Si O Si Si O O Si O O Si O Si O O O O O O O Si Si O O O O Si O O O O O O Si O O Si O Hf O O O O Hf Hf O O Hf O O Hf O O Hf O Hf O O O O O Hf O Hf O O O O O O O Hf O O O Hf Hf Hf O O Hf O Hf Hf O O O Hf Hf Hf O O O O O O Hf Hf Hf O O Hf O O O O O O Hf Ca O O W Ca W O Ca Ca O Ca O O O O O O Ca O O", "tags": "00010111010101100110000000010110111000000010110111001100010111111011110112222121121122112121222212112222122121122112121222111122211211121111121211111111111111111111", "positions_angstrom": [[1.98, 3.914, 7.875], [7.871, 2.614, 7.992], [5.545, 5.747, 6.497], [5.478, 8.426, 10.477], [4.013, 0.08, 5.916], [1.509, 1.679, 11.941], [5.236, 5.368, 10.473], [0.005, 4.394, 11.262], [9.98, 6.447, 5.115], [2.004, 4.832, 19.642], [4.756, 4.007, 8.264], [5.2, 2.306, 13.586], [0.583, 4.335, 8.604], [6.987, 0.368, 11.907], [4.09, 8.644, 11.298], [0.914, 9.46, 8.854], [7.845, 2.907, 6.378], [0.644, 1.158, 15.652], [2.14, 10.349, 9.443], [8.814, 4.104, 5.856], [8.344, 1.584, 5.542], [6.611, 7.559, 8.174], [1.002, 4.284, 5.461], [5.262, 9.753, 6.533], [1.362, 9.98, 6.34], [8.335, 0.04, 6.064], [10.143, 5.045, 5.955], [10.383, 0.613, 14.31], [5.351, 8.254, 5.909], [8.717, 2.6, 15.462], [9.0, 9.37, 11.321], [2.798, 0.661, 8.168], [1.038, 7.038, 14.438], [8.034, 10.453, 10.7], [0.789, 3.106, 11.837], [9.176, 7.733, 5.753], [5.084, 4.227, 6.695], [10.095, 8.07, 7.05], [2.203, 3.553, 6.287], [0.196, 9.522, 7.405], [6.27, 3.27, 6.127], [4.989, 9.603, 8.12], [4.191, 3.008, 12.439], [9.394, 0.018, 7.32], [8.693, 1.427, 10.303], [5.423, 3.892, 9.784], [2.123, 1.965, 5.982], [4.896, 5.91, 11.961], [7.292, 9.902, 9.343], [4.628, 2.897, 10.88], [6.756, 10.362, 6.404], [8.835, 9.25, 5.136], [3.784, 7.128, 11.887], [4.219, 9.654, 12.554], [10.26, 2.956, 8.777], [2.582, 0.539, 6.569], [6.294, 7.138, 6.626], [3.031, 9.257, 10.25], [7.734, 7.048, 5.945], [6.1, 6.277, 12.931], [9.28, 6.108, 14.738], [0.15, 5.789, 13.947], [6.921, 3.351, 10.009], [2.941, 2.011, 12.674], [1.706, 0.981, 10.519], [10.331, 5.324, 7.558], [9.043, 3.892, 10.784], [0.829, 5.048, 10.031], [8.635, 2.829, 9.439], [4.019, 4.627, 12.727], [3.7, 4.014, 5.878], [6.116, 8.859, 9.047], [5.267, 2.423, 20.249], [1.72, 7.404, 22.358], [5.218, 0.721, 23.885], [10.47, 1.034, 22.059], [5.217, 3.528, 23.823], [9.249, 2.126, 19.752], [8.721, 2.154, 22.353], [6.599, 8.839, 19.655], [6.248, 8.545, 17.714], [1.718, 0.721, 23.88], [0.223, 3.496, 19.708], [1.815, 5.207, 16.762], [5.221, 8.781, 23.831], [5.221, 7.405, 22.362], [9.489, 5.054, 19.537], [7.474, 0.159, 18.743], [3.471, 10.07, 23.457], [1.656, 7.479, 20.164], [10.472, 10.072, 23.455], [9.174, 9.508, 17.147], [3.469, 1.035, 22.065], [8.72, 5.968, 23.883], [5.215, 5.967, 23.885], [6.974, 8.813, 21.88], [9.929, 7.943, 15.762], [10.47, 6.287, 22.063], [7.231, 9.693, 16.465], [5.011, 4.865, 15.663], [1.718, 5.968, 23.878], [3.469, 6.288, 22.063], [1.716, 3.528, 23.818], [6.969, 6.289, 22.07], [5.154, 7.451, 20.226], [3.463, 3.558, 21.868], [10.467, 4.817, 23.447], [7.871, 8.051, 15.461], [10.469, 8.808, 21.877], [3.276, 10.457, 15.462], [9.462, 0.725, 18.189], [3.466, 4.818, 23.449], [5.218, 2.153, 22.356], [5.16, 10.211, 19.866], [4.634, 4.927, 19.384], [6.971, 10.071, 23.461], [5.632, 0.967, 16.531], [1.718, 2.153, 22.349], [5.618, 3.086, 16.022], [1.723, 8.779, 23.826], [8.718, 3.529, 23.822], [10.465, 3.559, 21.864], [3.465, 3.335, 19.746], [2.198, 0.983, 17.039], [10.215, 6.9, 19.427], [6.388, 9.993, 14.588], [6.968, 3.562, 21.87], [6.97, 1.039, 22.071], [8.721, 8.78, 23.835], [1.097, 4.463, 14.356], [0.911, 0.253, 18.427], [6.968, 4.818, 23.454], [5.621, 1.211, 18.583], [3.42, 6.481, 19.59], [8.535, 7.733, 20.101], [8.724, 0.722, 23.882], [4.708, 0.257, 14.069], [1.789, 2.213, 20.308], [2.748, 2.785, 15.873], [6.307, 3.127, 17.861], [4.094, 7.932, 15.232], [3.478, 8.811, 21.875], [9.79, 3.681, 15.977], [8.721, 7.407, 22.363], [6.959, 5.989, 14.944], [9.174, 1.79, 14.097], [1.428, 8.76, 16.327], [3.159, 8.65, 16.563], [7.827, 8.959, 13.098], [1.212, 3.735, 16.13], [8.454, 1.499, 16.609], [2.776, 10.131, 20.05], [7.514, 2.458, 12.204], [10.341, 5.535, 12.385], [6.849, 4.329, 19.705], [3.614, 1.972, 18.25], [7.363, 3.413, 15.061], [3.443, 9.95, 17.868], [0.778, 0.704, 12.98], [0.857, 2.822, 17.8], [3.341, 7.289, 17.787], [3.222, 5.897, 14.661], [9.765, 9.645, 14.461], [10.181, 7.039, 17.539]]}, "structure_after_r2SCAN": {"cell_angstrom": [10.5, 10.5, 29.0], "elements": "O O O O O Si O Si O O O O Si O Si O Si O Si O O O O Si O Si Si Si O Si O O O Si O Si Si O Si Si O O Si O O Si O Si O O O O O O O Si Si O O O O Si O O O O O O Si O O Si O Hf O O O O Hf Hf O O Hf O O Hf O O Hf O Hf O O O O O Hf O Hf O O O O O O O Hf O O O Hf Hf Hf O O Hf O Hf Hf O O O Hf Hf Hf O O O O O O Hf Hf Hf O O Hf O O O O O O Hf Ca O O W Ca W O Ca Ca O Ca O O O O O O Ca O O", "tags": "00010111010101100110000000010110111000000010110111001100010111111011110112222121121122112121222212112222122121122112121222111122211211121111121211111111111111111111", "positions_angstrom": [[1.98, 3.914, 7.875], [7.871, 2.614, 7.992], [5.545, 5.747, 6.497], [5.502, 8.472, 10.481], [4.013, 0.08, 5.916], [1.388, 1.748, 11.881], [5.294, 5.379, 10.436], [-0.102, 4.458, 11.191], [9.98, 6.447, 5.115], [1.682, 5.085, 19.468], [4.756, 4.007, 8.264], [5.078, 2.415, 13.512], [0.583, 4.335, 8.604], [6.911, 0.399, 11.801], [4.085, 8.7, 11.252], [0.914, 9.46, 8.854], [7.845, 2.907, 6.378], [0.433, 1.307, 15.502], [2.117, 10.38, 9.431], [8.814, 4.104, 5.856], [8.344, 1.584, 5.542], [6.611, 7.559, 8.174], [1.002, 4.284, 5.461], [5.262, 9.753, 6.533], [1.362, 9.98, 6.34], [8.335, 0.04, 6.064], [10.143, 5.045, 5.955], [10.179, 0.733, 14.169], [5.351, 8.254, 5.909], [8.574, 2.789, 15.274], [8.911, 9.356, 11.329], [2.798, 0.661, 8.168], [0.894, 7.257, 14.241], [8.02, 10.47, 10.658], [0.612, 3.15, 11.817], [9.176, 7.733, 5.753], [5.084, 4.227, 6.695], [10.095, 8.07, 7.05], [2.203, 3.553, 6.287], [0.196, 9.522, 7.405], [6.27, 3.27, 6.127], [4.989, 9.603, 8.12], [4.069, 3.106, 12.359], [9.394, 0.018, 7.32], [8.729, 1.433, 10.306], [5.395, 3.878, 9.765], [2.123, 1.965, 5.982], [4.902, 5.986, 11.873], [7.314, 9.921, 9.285], [4.474, 2.952, 10.812], [6.756, 10.362, 6.404], [8.835, 9.25, 5.136], [3.752, 7.176, 11.814], [4.187, 9.714, 12.504], [10.26, 2.956, 8.777], [2.582, 0.539, 6.569], [6.294, 7.138, 6.626], [3.028, 9.302, 10.218], [7.734, 7.048, 5.945], [6.079, 6.456, 12.834], [9.149, 6.305, 14.567], [0.018, 5.993, 13.775], [6.833, 3.235, 10.018], [2.801, 2.141, 12.64], [1.67, 1.032, 10.486], [10.331, 5.324, 7.558], [8.949, 3.978, 10.663], [0.833, 5.059, 10.02], [8.645, 2.816, 9.414], [3.998, 4.728, 12.639], [3.7, 4.014, 5.878], [6.134, 8.875, 9.026], [4.97, 2.69, 20.037], [1.41, 7.691, 22.145], [4.907, 1.008, 23.672], [10.159, 1.321, 21.846], [4.906, 3.815, 23.61], [8.969, 2.354, 19.544], [8.41, 2.441, 22.14], [6.313, 9.085, 19.461], [5.98, 8.711, 17.54], [1.407, 1.008, 23.668], [-0.08, 3.744, 19.485], [1.711, 5.4, 16.598], [4.911, 9.068, 23.618], [4.911, 7.692, 22.149], [9.171, 5.292, 19.348], [7.208, 0.349, 18.504], [3.16, 10.356, 23.244], [1.363, 7.739, 19.974], [10.161, 10.358, 23.242], [8.987, 9.684, 17.026], [3.159, 1.322, 21.852], [8.41, 6.256, 23.67], [4.905, 6.254, 23.672], [6.664, 9.1, 21.667], [9.762, 8.108, 15.6], [10.159, 6.574, 21.85], [7.056, 9.816, 16.33], [4.837, 5.042, 15.452], [1.408, 6.254, 23.666], [3.159, 6.575, 21.85], [1.406, 3.815, 23.605], [6.659, 6.576, 21.857], [4.847, 7.708, 20.029], [3.153, 3.844, 21.655], [10.157, 5.104, 23.234], [7.686, 8.149, 15.399], [10.159, 9.095, 21.664], [3.054, 10.608, 15.279], [9.25, 0.918, 18.014], [3.155, 5.105, 23.236], [4.908, 2.44, 22.143], [4.909, 10.48, 19.68], [4.322, 5.166, 19.16], [6.661, 10.358, 23.248], [5.348, 1.175, 16.314], [1.408, 2.44, 22.136], [5.427, 3.261, 15.762], [1.413, 9.066, 23.614], [8.408, 3.816, 23.609], [10.154, 3.846, 21.652], [3.161, 3.575, 19.528], [2.003, 1.146, 16.827], [9.936, 7.124, 19.267], [6.267, 10.128, 14.471], [6.657, 3.849, 21.657], [6.66, 1.326, 21.858], [8.411, 9.067, 23.622], [1.006, 4.698, 14.192], [0.709, 0.494, 18.258], [6.658, 5.106, 23.241], [5.372, 1.458, 18.367], [3.117, 6.712, 19.415], [8.248, 7.985, 19.907], [8.414, 1.009, 23.669], [4.576, 0.379, 13.997], [1.481, 2.478, 20.109], [2.588, 2.943, 15.689], [6.066, 3.328, 17.642], [3.909, 8.125, 15.055], [3.168, 9.098, 21.662], [9.655, 3.883, 15.713], [8.411, 7.694, 22.15], [6.852, 6.102, 14.866], [9.004, 1.93, 13.93], [1.211, 8.949, 16.162], [2.95, 8.822, 16.381], [7.537, 8.899, 12.937], [1.082, 3.943, 15.949], [8.28, 1.723, 16.448], [2.528, 10.422, 19.831], [7.417, 2.475, 12.122], [10.178, 5.648, 12.247], [6.538, 4.584, 19.466], [3.338, 2.146, 18.102], [7.216, 3.599, 14.872], [3.227, 10.128, 17.676], [0.645, 0.75, 12.89], [0.624, 3.089, 17.605], [3.103, 7.469, 17.599], [3.086, 6.119, 14.391], [9.507, 9.799, 14.362], [9.977, 7.211, 17.384]]}, "run_times": ["melt and quench of 2 cells with the learned potential PET-MAD, 64 runs (164 atoms): 2,000 to 4,723 s each on 4 vCPUs (AMD EPYC, Intel Xeon).", "r²SCAN relaxation, 128 runs (164 atoms): 108 to 701 s each on 16 vCPUs (AMD EPYC, Intel Xeon).", "HSE06 single point, 4 runs (164 atoms): 412 to 460 s each on 16 vCPUs (AMD EPYC)."]}